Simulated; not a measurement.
{"formula": "Rb3AcO3", "space_group": "Imma", "property": "Bader charges", "method": {"name": "r²SCAN+rVV10, with Bader's analysis of the density", "program": "our DFT code", "known_error": "In our tests on over 100 crystals, our DFT code's and VASP's mean charges of an element differed by 0.01 e in the median, and by about 0.3 e at most, in perchlorates, where our DFT code's match a calculation with all the electrons."}, "notes": ["Sites are numbered by element in the order of the structure's list, and are given only where an element's atoms differ by 0.05 e or more.", "A Bader charge is not an oxidation state: in a salt it's usually smaller, and in an alloy it also counts how the atoms share the space.", "Our own script averages the atoms' charges, and gives any maximum of the density on a bond between two like atoms of a non-metal or metalloid to those atoms.", "The values leave out spin–orbit coupling.", "The remaining notes are on the crystal's structure and ground state.", "With spin–orbit coupling a gap in r²SCAN+rVV10 is usually too narrow, so it needn't be nearer the real one than the gap without."], "caution": "The crystal's structure or ground state is in some doubt; see the notes after the results.", "values": {"mean_charges_e": {"Rb": 0.78, "Ac": 2.08, "O": -1.47}, "charges_of_unlike_sites_e": {"O1": -1.43, "O2": -1.49}, "mean_basin_volumes_Å3": {"Rb": 28.7, "Ac": 26.2, "O": 19.3}}, "structure": {"cell": {"a": 7.542, "b": 7.898, "c": 11.62}, "sites": [["Rb", "4e", 0, 0.25, 0.2222], ["Rb", "8f", 0.2502, 0, 0], ["Ac", "4e", 0, 0.25, 0.7788], ["O", "4e", 0, 0.25, 0.9799], ["O", "8g", 0.25, 0.5444, 0.25]], "relaxed_in": "r²SCAN+rVV10", "starting_structure": "a calculated one from the Alexandria database"}, "ground_state": {"method": "r²SCAN+rVV10", "program": "our DFT code", "energy_above_hull_meV_per_atom": 47, "magnetic_order": "none"}, "notes_on_the_results": {"notes": ["The remaining notes are on the crystal's structure and ground state.", "At its size, the gap in r²SCAN+rVV10 is typically 20 to 40% too narrow, by our tests, and can be under half the real one."]}, "run_times": {"this_property": ["Our DFT code, r²SCAN+rVV10 single point with Bader charges (14 atoms, 5×5×5 k-mesh): 64 s on 4 vCPUs (Intel Xeon)."]}}